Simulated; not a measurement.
{"formula": "SrNi2Si3", "space_group": "Cmcm", "property": "Bader charges", "method": {"name": "r²SCAN, with Bader's analysis of the density", "program": "our DFT code", "known_error": "In our tests on over 100 crystals, our DFT code's and VASP's mean charges of an element differed by 0.01 e in the median, and by about 0.3 e at most, in perchlorates, where our DFT code's match a calculation with all the electrons."}, "notes": ["Sites are numbered by element in the order of the structure's list, and are given only where an element's atoms differ by 0.05 e or more.", "A Bader charge is not an oxidation state: in a salt it's usually smaller, and in an alloy it also counts how the atoms share the space.", "Our own script averages the atoms' charges, and gives any maximum of the density on a bond between two like atoms of a non-metal or metalloid to those atoms.", "Electrons between the atoms, as in an electride, count as an atom's unless the density has a maximum there."], "values": {"mean_charges_e": {"Sr": 1.28, "Ni": -0.5, "Si": -0.09}, "charges_of_unlike_sites_e": {"Si1": 0.08, "Si2": -0.18}, "mean_basin_volumes_Å3": {"Sr": 17.3, "Ni": 13.0, "Si": 16.1}}, "structure": {"cell": {"a": 9.947, "b": 7.438, "c": 4.949}, "sites": [["Sr", "4c", 0, 0.1496, 0.25], ["Ni", "8e", 0.3094, 0, 0], ["Si", "4c", 0, 0.5829, 0.25], ["Si", "8g", 0.1978, 0.7791, 0.25]], "relaxed_in": "r²SCAN", "starting_structure": "a calculated one from the Alexandria database"}, "ground_state": {"method": "r²SCAN", "program": "our DFT code", "energy_above_hull_meV_per_atom": 47, "magnetic_order": "none"}, "run_times": {"this_property": ["Our DFT code, r²SCAN single point with Bader charges (12 atoms, 490 k-points): 46 s on 4 vCPUs (AMD EPYC)."]}}